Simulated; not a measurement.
{"formula": "Pd8SnSb2", "space_group": "C2/m", "property": "plasma frequency and Fermi velocity", "method": {"name": "r²SCAN", "program": "The DFT code and BoltzTraP2 26.3.1", "known_error": "In our tests on 28 metals, its plasma frequencies missed the measured ones by 13% in the median and were mostly too high, most of all in the magnets Fe and FeSn, at 1.7 and 2.6 times the measured."}, "notes": ["BoltzTraP2 interpolated the bands from 914 irreducible k-points. The sums over the Fermi surface are at 300 K, without spin–orbit coupling. The plasma frequency is Drude's, unscreened. All electrons are taken to have one mean free path λ, which isn't calculated. Correlations that make electrons heavier are left out."], "values": {"plasma_frequency_eV": 4.7, "rms_fermi_velocity_1e5_m_per_s": 6.22, "resistivity_times_mean_free_path_1e-16_ohm_m2": 14.6, "lowest_plasma_frequency_eV": 4.05, "highest_plasma_frequency_eV": 5.08, "resistivity_times_mean_free_path_along_best_axis_1e-16_ohm_m2": 12.9, "resistivity_times_mean_free_path_along_worst_axis_1e-16_ohm_m2": 18.3}, "structure": {"cell": {"a": 14.786, "b": 4.154, "c": 6.422, "beta": 110.57}, "sites": [["Pd", "4i", 0.0892, 0, 0.453], ["Pd", "4i", 0.1724, 0, 0.9316], ["Pd", "4i", 0.3341, 0, 0.7612], ["Pd", "4i", 0.4688, 0, 0.2424], ["Sn", "2a", 0, 0, 0], ["Sb", "4i", 0.3073, 0, 0.3291]], "relaxed_in": "r²SCAN", "starting_structure": "a calculated one from the Alexandria database"}, "ground_state": {"method": "r²SCAN", "program": "dft", "energy_above_hull_meV_per_atom": 30, "magnetic_order": "none"}, "notes_on_the_results": {"notes": ["The plasma frequency is 5.08 eV at 9° from the normal to the ab plane, 4.90 along b and 4.05 at 9° from a, with a root mean square of 4.70. On their own k-mesh, these sums have 0.37 states per eV and atom at the Fermi level.", "The resistivity times λ is 12.9 × 10⁻¹⁶ Ω m² at 9° from the normal to the ab plane, 13.6 along b and 18.3 at 9° from a, with a harmonic mean of 14.6."]}, "run_times": {"this_property": ["r²SCAN single point with band energies, 5 runs (11 atoms, 240 k-points): from 10 s (bands at 121 k-points) to 52 s (bands at 914 k-points) on 16 vCPUs, summing to 2.4 min.", "BoltzTraP2, band interpolation and Boltzmann transport, 3 runs (11 atoms, 5 bands): from 8 s (121 irreducible k-points) to 9 s (914 irreducible k-points) on 4 vCPUs (AMD EPYC), summing to 26 s.", "Together these used 40 vCPU-minutes."]}}